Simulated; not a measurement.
{"film": "amorphous La₂Hf₂O₇", "gas": "He", "method": "Plane-wave PAW DFT in VASP 6.6.1, at Γ, in fixed periodic cells with one neutral molecule or atom of the gas. The learned potential PET-MAD-S 1.6, with D3, proposed the sites and paths, and chose the optimiser's steps. Any structure here was then relaxed on r²SCAN+rVV10's own forces, with a cutoff of 400 eV and VASP's standard PAW datasets for most non-metals. Those settings also gave the vibrations, and leave multiple bonds such as N₂'s about 1% too long. Energies are single points at those structures, with more accurate datasets and a cutoff of 600 eV, in r²SCAN+rVV10, rev-vdW-DF2, PBE0-D3(BJ) and r²SCAN. The last lacks long-range dispersion, and any of them may prefer another site or path than the first's. Spin is assumed to be absent. Energies have no zero-point or thermal term, unless they say so.", "cells": "The film is modelled by 6 periodic cells, with no surface, which were chosen from 8 for a low energy and a wide gap. First the learned potential PET-MAD-S 1.6 quenched them from the melt at a median of about 80 K/ps, with springs to keep hot anions from pairing. r²SCAN, in an earlier build of our DFT code, then aged each by keeping whichever of over 100 local disturbances lowered it, and r²SCAN+rVV10 relaxed it to zero stress. This case tried 5 of them, with their atoms relaxed again in VASP.", "check_against_measurements": "This case has no verdict of its own. r²SCAN+rVV10's medians, with zero-point energy, were compared with measurements by marks that were set beforehand. Plain, melt-quenched amorphous SiO₂ passes, against silica glass. For He, Ne, H₂, O₂, Ar and N₂ the barriers to diffusion are off by 0.11 eV (14%) on average, and the permeabilities, at 200 to 1,000 °C, by a factor of 5. With Kr too, the permeabilities' activation energies are off by 0.16 eV (19%). Ar's barriers are too high, and O₂'s and N₂'s too low. SiO₂ of ordinary density that was built by bond switching is too open: its permeabilities are about 30 times too high, and their activation energies just miss their mark of 25%. A looser set of four barriers to diffusion, whose real films may differ from these cells, is off by 44%, and misses its mark of 35%. He's in amorphous ZrSiO₄ is within 1%, and water's is too low by under 10% in SiO₂ and by about a quarter in porous SiCOH, but H₂'s in hydrogenated carbon is six times too high. Against membranes that probably have pores or defects, with no mark, the activation energies of He and H₂ in SiC:H are six to eight times too high, and in the most methylated SiCOH, He's is about 20% too high and CO₂'s a third of the measured one. So a deposited film may pass a gas far more easily than these cells do.", "known_errors": "These are of the barrier to permeation in r²SCAN+rVV10, with percentages of the values' mean size. A case's cells scatter by 0.42 eV (37%) on average, as a standard deviation, so a median of five is itself rough. In cells of 22 films, nearly all of light elements, eight k-points or single points in a second code (our DFT code) each moved it by under 0.01 eV (under 1%) on average. Relaxing at the final settings moved it by 0.02 eV (1%), mostly through one cell that fell by a fifth. In the learned potential, eight copies of the cell with one molecule lowered it by 0.04 eV (3%) on average, and by up to 0.12 eV, in the 20 that converged. A harder search from another seed gave the same value, to 0.03 eV, in 24 of 28 cells, a lower one in two, a higher one in one, and no path in one. ", "film_alone": {"atoms_in_a_cell": {"Hf": 20, "La": 20, "O": 70}, "density_g_per_cm3": 7.75, "median_gap_at_Γ_eV": {"r²SCAN+rVV10": 4.24, "rev-vdW-DF2": 3.59, "PBE0-D3(BJ)": 5.96, "r²SCAN": 4.13}}, "definitions": "A cell's path is the lowest that was found on which the gas can go on without end, in any one direction, through the periodic film. A window is a narrow place between two voids, and a top is a maximum of the energy along a path. The barrier to permeation is the highest top's energy minus the free gas's, and is negative where the whole path lies below that. The barrier to diffusion is that top's energy minus the cell's lowest site's, for a gas that has come to equilibrium among the sites. The gas has to stay whole, with no new covalent bond, though it may bind to a metal's ion, and H₂O, NH₃, HF and H₂ to any cation. Nothing here includes pinholes, cracks, grain boundaries, pores wider than a cell or transport after a reaction, any of which can carry far more in a real film. The potential searched the windows, dropping any hop in which the gas reacts, and it alone shows that a path joins up. DFT converged those of its tops that could be the highest, and their rivals, and then relaxed to both sides of the highest. A ring is a loop of the film's bonds at that top. The gas is followed in straight lines from the top to the minima on both sides, and may cross the smallest ring well before or after the top, which counts only if that ring is still whole. A larger ring is also named if one was found around the gas at the top. A top's lowest vibration is taken for the one along the path, and is left out. The gas's vibrations are harmonic, with the film held. One whose force constant is negative or under 0.05 eV/Å² is listed as soft, and is raised to that wherever it's used. The film's strain energy is that of its atoms as they stand, with the gas taken away, minus the relaxed film's. Two of the film's atoms count as bonded up to 0.33 Å beyond their covalent radii's sum, but not a metal to a metal, Si or Ge, nor two cations that only share an edge. A bond is listed as broken or made only if their distance also changes by more than 0.5 Å.", "cells_with_a_value": 2, "doubts": ["Some of these results are doubtful; see the notes after them."], "median_barrier_to_permeation_eV": {"r²SCAN+rVV10": 1.43, "rev-vdW-DF2": 1.49, "PBE0-D3(BJ)": 1.4, "r²SCAN": 1.49}, "methods_with_dispersion_agree_on_that": {"on_the_sign": true, "spread_eV": 0.09, "as_a_percent_of_r²SCAN+rVV10's": 6}, "median_barrier_to_diffusion_eV": {"r²SCAN+rVV10": 1.26, "rev-vdW-DF2": 1.28, "PBE0-D3(BJ)": 1.23, "r²SCAN": 1.25}, "r²SCAN+rVV10's_medians_with_the_gas's_zero-point_energy_eV": {"permeation": 1.51, "diffusion": 1.29}, "rough_permeability": {"about": "By transition-state theory at each cell's highest top alone: (kT/h) × (q_top/q_gas) × exp(−E/kT) × L²/(3V) ÷ RT. E is the barrier to permeation with no zero-point energy, L the path's repeat and V the cell's volume. q_top is the partition function of the gas's vibrations there, less the lowest, and q_gas the free ideal gas's in a unit volume, both from the bottoms of their wells. Every method takes r²SCAN+rVV10's vibrations. For a dilute gas, the flux through a film is this times the difference in pressure, divided by the thickness. It leaves out other paths and tops, tunnelling, the film's own motion and any change in the film on heating. It's therefore uncertain by a power of ten at best, and by many where the barrier is high, the film is cold or the cells differ.", "median_log10_of_mol_per_m_s_Pa": {"25 °C": {"r²SCAN+rVV10": -38.4, "rev-vdW-DF2": -39.5, "PBE0-D3(BJ)": -38.0, "r²SCAN": -39.5}, "200 °C": {"r²SCAN+rVV10": -29.2, "rev-vdW-DF2": -29.9, "PBE0-D3(BJ)": -28.9, "r²SCAN": -29.8}, "400 °C": {"r²SCAN+rVV10": -24.5, "rev-vdW-DF2": -25.0, "PBE0-D3(BJ)": -24.3, "r²SCAN": -25.0}}, "r²SCAN+rVV10's_in_each_cell": {"25 °C": [-41.7, -35.2], "200 °C": [-31.2, -27.2], "400 °C": [-25.9, -23.2]}}, "by_cell": {"cell 2": {"search": "The potential tried 79 windows and relaxed 44 hops among 36 sites, in 22,119 force calls. The path repeats after 16.4 Å. DFT was run at 1 of its 7 tops, and at 5 of rival paths.", "highest_top": {"energy_above_the_free_gas_eV": {"r²SCAN+rVV10": 1.63, "rev-vdW-DF2": 1.68, "PBE0-D3(BJ)": 1.61, "r²SCAN": 1.69}, "r²SCAN+rVV10": {"it_is": "a converged saddle", "zero-point_energy_above_the_free_gas's_eV": 0.09, "gas's_wavenumbers_per_cm": [560, 840], "nearest_contacts_Å": "He···O 1.96, He···O 2.11, He···La 2.23, He···O 2.45, He···La 2.49, He···O 2.55", "gas's_Bader_charge": -0.04, "from_its_centre_to_the_untouched_film's_nearest_atom_Å": 1.61, "film's_largest_move_Å": "O 0.37", "film's_strain_energy_eV": 0.52, "film's_bonds_changed": "none", "film's_atoms_within_4_Å_of_that_centre": "O 1.61 1.06 -0.36; O -2.09 0.08 -0.29; La -0.70 -1.90 0.93; O 1.44 -1.97 -0.21; La -1.03 1.95 -1.15; O 1.21 -0.50 2.19; Hf 2.56 -0.52 0.69; O -1.62 -0.30 2.77; O 0.05 0.70 -3.17; O -0.14 3.36 0.70; O -1.66 -3.19 -0.88; La 2.37 1.47 -2.49; La 2.19 3.02 0.68; O 1.03 3.28 -1.64; O -2.60 2.71 0.68; La -3.49 0.72 1.55; O 3.82 -0.09 -0.90; Hf 0.15 -0.40 3.94"}}, "barrier_to_diffusion_eV": {"r²SCAN+rVV10": 1.39, "rev-vdW-DF2": 1.39, "PBE0-D3(BJ)": 1.37, "r²SCAN": 1.39}, "the_step_across_that_top_in_r²SCAN+rVV10": {"gas's_move_Å": 4.9, "film's_largest_move_Å": 0.1, "smallest_ring_found_that_the_gas_passes_through": "HfLa₂O₃"}}, "cell 3": {"search": "The potential tried 71 windows and relaxed 29 hops among 36 sites, in 14,369 force calls. The path repeats after 11.6 Å. DFT was run at 3 of its 8 tops, and at 0 of rival paths.", "highest_top": {"energy_above_the_free_gas_eV": {"r²SCAN+rVV10": 1.23, "rev-vdW-DF2": 1.3, "PBE0-D3(BJ)": 1.2, "r²SCAN": 1.29}, "r²SCAN+rVV10": {"it_is": "a converged saddle", "zero-point_energy_above_the_free_gas's_eV": 0.08, "gas's_wavenumbers_per_cm": [560, 770], "nearest_contacts_Å": "He···O 2.06, He···O 2.09, He···O 2.29, He···La 2.30, He···Hf 2.36, He···O 2.94", "gas's_Bader_charge": -0.04, "from_its_centre_to_the_untouched_film's_nearest_atom_Å": 1.86, "film's_largest_move_Å": "O 0.23", "film's_strain_energy_eV": 0.26, "film's_bonds_changed": "none", "film's_atoms_within_4_Å_of_that_centre": "O -0.05 2.05 0.13; O 0.58 -1.26 1.56; O -0.60 -0.36 -2.18; La -0.14 -2.19 -0.69; Hf -1.17 1.36 -1.53; O -2.78 0.89 -0.35; O -2.27 -1.77 0.69; La 1.49 1.38 2.24; O 2.35 -2.09 -0.56; O 3.14 0.09 1.21; Hf 2.45 -1.85 1.50; La -1.16 -1.21 3.05; O -1.79 1.14 2.88; O 0.16 2.56 -2.53; O 3.08 1.12 -1.98; Hf -3.75 -0.83 -0.18; La -1.25 3.39 1.62"}}, "barrier_to_diffusion_eV": {"r²SCAN+rVV10": 1.12, "rev-vdW-DF2": 1.16, "PBE0-D3(BJ)": 1.09, "r²SCAN": 1.12}, "the_step_across_that_top_in_r²SCAN+rVV10": {"gas's_move_Å": 3.1, "film's_largest_move_Å": 0.1, "smallest_ring_found_that_the_gas_passes_through": "HfLa₂O₃"}}}, "notes_on_the_results": {"doubts": ["There is no value in cells 1, 4 and 5. The film's own relaxation didn't converge.", "At cell 2's highest top, the film's relaxation with the gas taken out failed, so that energy may include a settling of the film's own.", "In cell 2, 3 of r²SCAN+rVV10's relaxations to a site didn't converge, so a lower site may have been missed.", "In cell 3, 1 of r²SCAN+rVV10's relaxations to a site didn't converge, so a lower site may have been missed."]}, "run_times": ["r²SCAN+rVV10 relaxation and vibrations of the free gas, in VASP (1 atoms): 45 s on 16 vCPUs (AMD EPYC).", "single points in r²SCAN+rVV10, then rev-vdW-DF2, then r²SCAN, then PBE0-D3(BJ), in VASP, 7 runs (1 to 111 atoms): 185 to 26,158 s each on 16 vCPUs (AMD EPYC, Intel Xeon).", "a relaxation of the film alone, in VASP, with no result, 3 runs: 7,528 to 8,839 s each on 16 vCPUs (AMD EPYC, Intel Xeon).", "r²SCAN+rVV10 relaxation of the film alone, in VASP, 2 runs (110 atoms): 914 to 8,326 s each on 16 vCPUs (AMD EPYC).", "the search for sites and paths with the learned potential PET-MAD-S 1.6, 2 runs (111 atoms): 1,631 to 2,615 s each on 16 vCPUs (AMD EPYC, Intel Xeon).", "r²SCAN+rVV10 relaxation of the gas at a site, in VASP, 8 runs (111 atoms): 733 to 14,641 s each on 16 vCPUs (AMD EPYC, Intel Xeon).", "r²SCAN+rVV10 search for the saddle at a top, in VASP, 6 runs (111 atoms): 1,899 to 27,801 s each on 16 vCPUs (AMD EPYC, Intel Xeon).", "a search for the saddle at a top, in VASP, with no result as it passed its time limit, 3 runs: 28,804 s each on 16 vCPUs (AMD EPYC).", "r²SCAN+rVV10 search for the saddle at a top, in VASP, 3 runs (111 atoms): 10,799 to 27,156 s each on 32 vCPUs (AMD EPYC, Intel Xeon).", "r²SCAN+rVV10 relaxations from both sides of the highest top, in VASP (111 atoms): 16,528 s on 16 vCPUs (Intel Xeon).", "single points in r²SCAN+rVV10, in VASP, 4 runs (110 atoms): 1,092 to 6,196 s each on 16 vCPUs (AMD EPYC, Intel Xeon).", "r²SCAN+rVV10 vibrations of the gas in the held film, in VASP, 4 runs (111 atoms): 6,331 to 9,067 s each on 16 vCPUs (AMD EPYC, Intel Xeon).", "a relaxation of the film alone, in VASP, with no result as it passed its time limit: 21,604 s on 16 vCPUs (Intel Xeon).", "a relaxation of the film alone, in VASP, with no result: 6,787 s on 32 vCPUs (Intel Xeon).", "relaxations from both sides of a top, in VASP, with no result as it passed its time limit: 28,804 s on 16 vCPUs (AMD EPYC).", "r²SCAN+rVV10 relaxations from both sides of the highest top, in VASP (111 atoms): 17,219 s on 32 vCPUs (AMD EPYC)."]}